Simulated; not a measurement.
{"formula": "Sr2CoWO6", "space_group": "C2/m", "property": "altermagnetism and spin splitting", "method": {"name": "r²SCAN+U (U = 2.3 eV on Co and 3 eV on W)", "program": "dft", "known_error": "Its classing of a given order agreed with a second analysis for all 137 antiferromagnets in our tests, so it is as sure as the calculated order and structure."}, "notes": ["The values leave out spin–orbit coupling.", "The remaining notes are on the crystal's structure and ground state.", "A measured crystal that otherwise matches it is reported with a distortion to a lower symmetry, which the calculated one lacks.", "In our tests on oxides, the gap in r²SCAN with a U missed measured ones by 0.5 eV on average, and was about as often too wide as too narrow.", "r²SCAN+U can choose the wrong magnetic order, or give one to a crystal that really has none."], "values": {"is_altermagnet": false, "largest_spin_moment_within_a_sphere_μB": 2.62}, "measured": ["Measured on Sr2CoWO6 (P21/c): ordered moment 2.35 μB (powder, for Co, 4 K, neutron diffraction)."], "structure": {"cell": {"a": 9.719, "b": 5.596, "c": 5.647, "beta": 125.54}, "sites": [["Sr", "4i", 0.2512, 0, 0.7467], ["Co", "2a", 0, 0, 0], ["W", "2d", 0, 0.5, 0.5], ["O", "4i", 0.2608, 0, 0.2042], ["O", "8j", 0.03, 0.2595, 0.2917]], "relaxed_in": "r²SCAN+U (U = 2.3 eV on Co and 3 eV on W)", "starting_structure": "a calculated one from the Materials Project"}, "ground_state": {"method": "r²SCAN+U", "program": "dft", "energy_above_hull_meV_per_atom": 0, "magnetic_order": "antiferromagnetic"}, "notes_on_the_results": {"notes": ["In the calculated order, spins are opposed in 2/5 of the Co–Co pairs at 5.61 Å and in all at 5.65 Å. The real crystal's pattern can be another.", "It isn't an altermagnet, since a translation takes one spin's atoms to the other's, which makes the two spins' bands the same at every k-point. None of the orders that were searched is one."]}}